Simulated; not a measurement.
{"formula": "AgInSeS", "space_group": "Cc", "property": "electric field gradients and quadrupole couplings", "method": {"name": "r²SCAN+rVV10", "program": "dft", "known_error": "In our tests on 74 crystals, 83 quadrupole couplings of various elements lay typically 10% from the measured ones, and within 25% four times in five, though small ones can be far off."}, "notes": ["The gradients are for atoms at rest. Vzz is the tensor's principal value of largest size. A coupling is the size of eQVzz/h, for the isotope's tabulated quadrupole moment Q (Stone, IAEA, INDC(NDS)-0833, 2021).", "Spin–orbit coupling is left out, which can move the gradients at and beside In. In our tests it moved some heavy elements' by next to nothing, and Bi's in Bi₂Se₃ by over half.", "The remaining notes are on the crystal's structure and ground state.", "r²SCAN+rVV10 puts Cu's and Ag's filled d levels too high, so such a compound's gap is typically 0.6 to 1.1 eV too narrow, and can close."], "caution": "Some of these results are doubtful; see the notes after them.", "values": {"sites": {"Ag": {"Vzz_1e21_V_per_m2": 5.3, "asymmetry": 0.44}, "In": {"Vzz_1e21_V_per_m2": -0.59, "asymmetry": 0.53, "Vzz_axis": "at 65° to its shortest bond (to S)", "isotope": "115In", "quadrupole_coupling_size_MHz": 11.0, "highest_NQR_line_MHz": 1.8}, "Se": {"Vzz_1e21_V_per_m2": -16.8, "asymmetry": 0.63}, "S": {"Vzz_1e21_V_per_m2": -6.61, "asymmetry": 0.81, "isotope": "33S", "quadrupole_coupling_size_MHz": 11.1, "highest_NQR_line_MHz": 6.12}}}, "structure": {"cell": {"a": 8.453, "b": 8.484, "c": 7.11, "beta": 126.04}, "sites": [["Ag", "4a", 0, 0.1525, 0], ["In", "4a", 0.0106, 0.3754, 0.5038], ["Se", "4a", 0.132, 0.1186, 0.7454], ["S", "4a", 0.1327, 0.3886, 0.2607]], "relaxed_in": "r²SCAN+rVV10", "starting_structure": "a calculated one from the Open Quantum Materials Database"}, "ground_state": {"method": "r²SCAN+rVV10", "program": "dft", "energy_above_hull_meV_per_atom": 5, "magnetic_order": "none"}, "notes_on_the_results": {"notes": ["By Löwdin's projections, In's p orbital along the axis of Vzz holds 0.53 electrons, and the two across it 0.51 each on average. These counts move charge from anions to cations, so they compare only between sites with like neighbours, and to about 0.03 electron. So small an imbalance says little about the gradient.", "Where the asymmetry is near 1, Vzz's sign and axis say little."]}, "run_times": {"this_property": ["r²SCAN+rVV10 single point with electric field gradients (8 atoms, 200 k-points): 18 s on 4 vCPUs (AMD EPYC).", "r²SCAN+rVV10 single point (8 atoms, 200 k-points): 61 s on 4 vCPUs (Intel Xeon).", "Together these used 5.3 vCPU-minutes."]}}